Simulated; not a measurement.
{"material": "amorphous Si₀.₈Zr₀.₂O₂ on monolayer WS₂", "family": "amorphous insulators on monolayer channels", "design": {"channel": "WS2", "host": "Si", "guest": "Zr", "share": 0.2, "nitrogen": 0}, "what": "one periodic stack of amorphous Si₀.₈Zr₀.₂O₂ and monolayer WS₂, with two interfaces", "formula": "W12Zr8H8O84S24Si32", "method": "A stack is periodic, with one perfect trigonal prismatic sheet of 12 formula units between the two faces of a film of the insulator. The film was melted and quenched alone by the learned potential PET-MAD, with every mass set to 25 u, and four hydrogens on each face, which extra anions balance (two H₂O in an oxide). Restraints kept it within 21 Å, the anions apart, and each hydrogen on an anion near its face. That potential, with D3's dispersion, laid the sheet on the film and set the stack's height. Then r²SCAN+rVV10 relaxed its atoms for up to about eight steps at Γ, and r²SCAN at one other k-point lined up the sheet and the film's middle by the potentials at their atoms. The insulator's edges are medians over 6 cells of the glass alone, which PET-MAD quenched and r²SCAN relaxed. They are from PBE0 with 1/ε∞ of exact exchange, in one snapshot of PET-MAD's zero-point and 300 K vibrations. The sheet is cut from the 2H crystal, as r²SCAN+rVV10 relaxes that. Its edges are the free sheet's in HSE06, each moved as spin–orbit coupling moves r²SCAN's. The code is our DFT code, but for the crystal, the spin–orbit shifts and the glass's ε∞, which are VASP's.", "check_against_measurements": {"summary": "This method failed its check, against 20 barriers for holes by photoemission on MoS₂ and WS₂ of one or more layers. A change of insulator was 1.31 eV off (root mean square), where 0.5 was allowed and predicting no change gives 1.28. The values were 1.0 eV off, and the worst, one each of TiO₂ and ZnO, 2.5 eV. Three changes of channel on silica were 0.95 eV off, against 0.57. Six conduction edges by internal photoemission were from 0.4 eV too low to 1.4 eV too high. These figures are from before hydrogen was tethered to the anions in the melt. The channel's gap, which the barrier for electrons subtracts, is unchecked, as are the density, the permittivity and the bonds.", "properties": {}}, "caveats": ["The barriers rest on the dipoles of the film's faces, which the potential and the assumed amount of hydrogen set, and the standard errors leave that out. The potential feels no long-range field, and nothing keeps a film unpolarised. So a stack's barriers are for the film's middle, between faces whose own can differ by 2 eV. An insulator that is grown on a sheet may meet it quite differently, and its screening of the sheet's gap isn't included.", "A stack has a gap if r²SCAN gives it over 0.3 eV at its one k-point. The others are averaged in, and the mean is unsound if they are the majority.", "By our own rule, a cell is partly crystallised if its cations' strongest Bragg peak is over half a perfect crystal's. Glassy ones have 0.15 to 0.4 of it, and some lie between.", "The hybrid's gaps of these glasses can miss those of real films by about 2 eV either way. Silica's is 9.9 eV against a measured 8.9 (Afanas'ev and Stesmans, 2000).", "The quick quench leaves defects in some films, such as molecules of water, or silicon with under four anions."], "against_photoemission": "This very pair wasn't compared. In the check's SiO₂ on monolayer WS₂, the barrier for holes is 0.97 eV above one group's measured value. In the check's SiO₂ on multilayer WS₂, the insulator's conduction edge over the channel's valence edge is 0.59 eV above one group's measured value, and the barrier for holes is 0.85 eV above one group's measured value. This design may miss by another amount.", "this_stack": {"electron_barrier_ev": 3.121, "hole_barrier_ev": 3.77, "r2scan_gap_at_one_k_point_ev": 2.474}, "mean_of_all_stacks": {"electron_barrier_ev": 2.551, "hole_barrier_ev": 4.341, "percent_with_a_gap": 100.0}, "partly_crystallised": false, "strongest_bragg_peak_of_the_cations": 0.202, "closest_pair_across_without_hydrogen": {"atoms": "S–O", "angstrom": 3.05}, "hydrogens_on_no_anion": 0, "quench_ps": 13.8, "structure_from_learned_potential": {"lattice_angstrom": [[10.97, 0.0, 0.0], [-5.485, 9.5, 0.0], [0.0, 0.0, 27.043]], "sites_fractional": [["W", 0.1844, 0.6709, 0.0615], ["S", 0.8524, 0.3384, 0.003], ["S", 0.8505, 0.3364, 0.1176], ["W", 0.3512, 0.0047, 0.0612], ["S", 0.0184, 0.6718, 0.0038], ["S", 0.0176, 0.6701, 0.1194], ["W", 0.1847, 0.1709, 0.062], ["S", 0.8529, 0.838, 0.0046], ["S", 0.8516, 0.8379, 0.1193], ["W", 0.3515, 0.505, 0.062], ["S", 0.0185, 0.1705, 0.0038], ["S", 0.0171, 0.1715, 0.1193], ["W", 0.5182, 0.8376, 0.0614], ["S", 0.1854, 0.5049, 0.0038], ["S", 0.1834, 0.5043, 0.1193], ["W", 0.5186, 0.3386, 0.0612], ["S", 0.1845, 0.0049, 0.0041], ["S", 0.1855, 0.0044, 0.1196], ["W", 0.6842, 0.6709, 0.0615], ["S", 0.351, 0.3382, 0.0043], ["S", 0.3524, 0.338, 0.1195], ["W", 0.8513, 0.0046, 0.0616], ["S", 0.518, 0.6706, 0.0038], ["S", 0.5187, 0.672, 0.1195], ["W", 0.6851, 0.1703, 0.0603], ["S", 0.3509, 0.8377, 0.0036], ["S", 0.3514, 0.8386, 0.1189], ["W", 0.8514, 0.5047, 0.0611], ["S", 0.5179, 0.1717, 0.0035], ["S", 0.5204, 0.1713, 0.1178], ["W", 0.0193, 0.8378, 0.0618], ["S", 0.6848, 0.5052, 0.0034], ["S", 0.6852, 0.5049, 0.1188], ["W", 0.0187, 0.3376, 0.0611], ["S", 0.6851, 0.0031, 0.0031], ["S", 0.6846, 0.0052, 0.1188], ["Si", 0.1615, 0.1704, 0.6712], ["O", 0.7038, 0.8507, 0.4773], ["O", 0.3253, 0.6069, 0.7701], ["Zr", 0.7955, 0.4063, 0.6995], ["Si", 0.6305, 0.4497, 0.7957], ["O", 0.2635, 0.5936, 0.3943], ["Si", 0.4117, 0.1904, 0.8543], ["Si", 0.6193, 0.3804, 0.5163], ["O", 0.4262, 0.4822, 0.3917], ["O", 0.0777, 0.7166, 0.4614], ["Zr", 0.9723, 0.306, 0.4516], ["O", 0.0083, 0.4654, 0.4936], ["Si", 0.715, 0.8329, 0.7439], ["O", 0.9845, 0.0487, 0.3248], ["O", 0.3879, 0.045, 0.2991], ["O", 0.6231, 0.3967, 0.667], ["Si", 0.3211, 0.5942, 0.5306], ["O", 0.3667, 0.5437, 0.6598], ["O", 0.0862, 0.9384, 0.5605], ["O", 0.7656, 0.1555, 0.2327], ["O", 0.1657, 0.0471, 0.2652], ["O", 0.0839, 0.536, 0.3202], ["O", 0.826, 0.7931, 0.7204], ["O", 0.3685, 0.0338, 0.572], ["O", 0.7381, 0.8287, 0.3407], ["O", 0.6499, 0.1384, 0.7059], ["O", 0.0759, 0.8302, 0.7113], ["O", 0.2161, 0.6908, 0.7038], ["O", 0.0149, 0.0351, 0.6899], ["O", 0.8576, 0.0391, 0.4079], ["O", 0.408, 0.1781, 0.2168], ["O", 0.6958, 0.5694, 0.8385], ["O", 0.8887, 0.5626, 0.3672], ["O", 0.9594, 0.5744, 0.6708], ["O", 0.4504, 0.0892, 0.888], ["Si", 0.2906, 0.9911, 0.6249], ["Zr", 0.4575, 0.4839, 0.3198], ["O", 0.6986, 0.7954, 0.8016], ["O", 0.4597, 0.2524, 0.5094], ["Zr", 0.1438, 0.8744, 0.8315], ["O", 0.3276, 0.5504, 0.3035], ["O", 0.5748, 0.7315, 0.712], ["O", 0.1999, 0.2024, 0.5382], ["O", 0.8071, 0.1445, 0.4851], ["Zr", 0.6464, 0.6992, 0.5263], ["O", 0.5463, 0.2948, 0.8209], ["O", 0.3831, 0.2878, 0.3], ["Zr", 0.3731, 0.4874, 0.7286], ["Si", 0.9646, 0.7807, 0.5744], ["O", 0.8768, 0.8106, 0.4244], ["O", 0.7484, 0.0633, 0.3214], ["Zr", 0.9979, 0.745, 0.4005], ["O", 0.6796, 0.111, 0.5688], ["O", 0.3728, 0.2865, 0.8901], ["O", 0.8376, 0.7539, 0.5394], ["O", 0.909, 0.8138, 0.2751], ["O", 0.1645, 0.8442, 0.9011], ["Si", 0.8027, 0.1367, 0.7038], ["Si", 0.8142, 0.322, 0.2417], ["O", 0.94, 0.8076, 0.8284], ["Si", 0.3712, 0.8958, 0.2811], ["O", 0.1378, 0.2568, 0.6269], ["Zr", 0.535, 0.7101, 0.6372], ["Si", 0.8542, 0.93, 0.4509], ["Si", 0.0418, 0.947, 0.3031], ["O", 0.1843, 0.8199, 0.6281], ["O", 0.5558, 0.923, 0.6461], ["O", 0.7306, 0.8921, 0.2478], ["Si", 0.3121, 0.4963, 0.4259], ["O", 0.5137, 0.0492, 0.493], ["O", 0.2442, 0.2793, 0.7152], ["Si", 0.5078, 0.9895, 0.6934], ["O", 0.8185, 0.3583, 0.3002], ["O", 0.7036, 0.3542, 0.2134], ["O", 0.8223, 0.108, 0.646], ["O", 0.2552, 0.8205, 0.2374], ["Si", 0.3043, 0.7372, 0.7554], ["O", 0.7467, 0.7883, 0.8943], ["Si", 0.6925, 0.0124, 0.2649], ["Si", 0.8325, 0.9987, 0.3501], ["O", 0.2362, 0.6772, 0.5265], ["Si", 0.2495, 0.3172, 0.5819], ["Si", 0.7479, 0.7802, 0.2837], ["O", 0.4501, 0.885, 0.74], ["O", 0.9279, 0.7949, 0.632], ["O", 0.463, 0.6876, 0.5619], ["O", 0.0961, 0.8861, 0.3469], ["O", 0.4061, 0.3561, 0.6014], ["O", 0.7702, 0.0009, 0.7371], ["O", 0.3863, 0.5802, 0.4774], ["O", 0.2233, 0.7727, 0.797], ["Si", 0.1048, 0.7226, 0.6771], ["Si", 0.0754, 0.6291, 0.5099], ["O", 0.9962, 0.0275, 0.4828], ["Si", 0.5734, 0.4343, 0.6161], ["O", 0.9702, 0.4215, 0.2185], ["O", 0.7049, 0.8759, 0.5888], ["O", 0.714, 0.3123, 0.497], ["Si", 0.3954, 0.0847, 0.5143], ["Si", 0.9248, 0.4483, 0.3442], ["O", 0.7585, 0.4561, 0.7635], ["O", 0.9028, 0.2988, 0.7164], ["O", 0.6249, 0.6026, 0.6104], ["Si", 0.2492, 0.6161, 0.3356], ["O", 0.5242, 0.4748, 0.7622], ["O", 0.1709, 0.351, 0.4395], ["Si", 0.3346, 0.1413, 0.2719], ["O", 0.4004, 0.0282, 0.67], ["O", 0.6577, 0.4001, 0.5748], ["O", 0.2353, 0.444, 0.5573], ["O", 0.32, 0.7842, 0.3263], ["O", 0.92, 0.3452, 0.3875], ["Si", 0.1281, 0.0476, 0.5154], ["O", 0.0018, 0.66, 0.557], ["O", 0.524, 0.9337, 0.2607], ["O", 0.2749, 0.0786, 0.8236], ["O", 0.6291, 0.6172, 0.2813], ["Si", 0.7747, 0.7412, 0.8406], ["Si", 0.679, 0.1511, 0.5103], ["O", 0.6268, 0.5208, 0.4955], ["Si", 0.6997, 0.0111, 0.6073], ["Si", 0.9631, 0.8687, 0.6864], ["O", 0.2454, 0.0244, 0.4853], ["O", 0.2297, 0.0898, 0.6418], ["H", 0.2876, 0.8436, 0.2037], ["H", 0.6034, 0.2872, 0.2154], ["H", 0.0398, 0.4849, 0.2418], ["H", 0.3747, 0.2213, 0.1934], ["H", 0.5167, 0.1348, 0.9144], ["H", 0.8065, 0.7949, 0.9215], ["H", 0.259, 0.8947, 0.9142], ["H", 0.437, 0.3862, 0.8893]]}, "structure_after_r2scan": {"lattice_angstrom": [[10.97, 0.0, 0.0], [-5.485, 9.5, 0.0], [0.0, 0.0, 27.043]], "sites_fractional": [["W", 0.2031, 0.7132, 0.0581], ["S", 0.871, 0.381, 0.9995], ["S", 0.8698, 0.3796, 0.1149], ["W", 0.3697, 0.0467, 0.0576], ["S", 0.0367, 0.7134, 1.0], ["S", 0.0365, 0.7126, 0.1164], ["W", 0.2032, 0.2135, 0.0583], ["S", 0.871, 0.8808, 0.0011], ["S", 0.8702, 0.8801, 0.1166], ["W", 0.3704, 0.5473, 0.0586], ["S", 0.0369, 0.2132, 0.0002], ["S", 0.0369, 0.2144, 0.1164], ["W", 0.5371, 0.88, 0.0583], ["S", 0.2045, 0.5473, 0.0001], ["S", 0.2029, 0.5469, 0.1164], ["W", 0.5374, 0.3808, 0.0579], ["S", 0.2021, 0.0467, 0.0002], ["S", 0.2037, 0.0466, 0.1161], ["W", 0.7032, 0.7131, 0.0585], ["S", 0.3697, 0.3808, 0.0003], ["S", 0.3708, 0.3797, 0.1164], ["W", 0.8704, 0.0474, 0.0585], ["S", 0.5366, 0.7132, 0.0004], ["S", 0.5372, 0.7139, 0.1167], ["W", 0.7039, 0.2132, 0.0572], ["S", 0.3703, 0.8794, 0.0001], ["S", 0.3699, 0.8807, 0.116], ["W", 0.8699, 0.5469, 0.0579], ["S", 0.5366, 0.2138, 0.9994], ["S", 0.5376, 0.2131, 0.1148], ["W", 0.0371, 0.8796, 0.0585], ["S", 0.7036, 0.5475, 0.9999], ["S", 0.7033, 0.5462, 0.1163], ["W", 0.0374, 0.3805, 0.0579], ["S", 0.7037, 0.0454, 0.9999], ["S", 0.7033, 0.0477, 0.1161], ["Si", 0.1603, 0.1479, 0.6738], ["O", 0.6996, 0.8334, 0.4794], ["O", 0.3316, 0.5962, 0.7734], ["Zr", 0.799, 0.3901, 0.6989], ["Si", 0.6353, 0.444, 0.791], ["O", 0.2641, 0.5817, 0.4009], ["Si", 0.3635, 0.2216, 0.832], ["Si", 0.6131, 0.3642, 0.5183], ["O", 0.4233, 0.4668, 0.394], ["O", 0.0698, 0.6937, 0.4626], ["Zr", 0.9696, 0.2842, 0.4529], ["O", 0.0021, 0.4422, 0.4952], ["Si", 0.7246, 0.8274, 0.7462], ["O", 0.9838, 0.0278, 0.3279], ["O", 0.3804, 0.0321, 0.3062], ["O", 0.6233, 0.3753, 0.6682], ["Si", 0.3147, 0.5737, 0.534], ["O", 0.3676, 0.5202, 0.669], ["O", 0.0802, 0.9148, 0.5623], ["O", 0.7747, 0.1451, 0.2356], ["O", 0.1584, 0.0216, 0.2663], ["O", 0.0811, 0.5506, 0.3321], ["O", 0.8297, 0.7756, 0.725], ["O", 0.3679, 0.0171, 0.5735], ["O", 0.734, 0.8139, 0.3439], ["O", 0.6516, 0.1203, 0.7073], ["O", 0.0783, 0.8121, 0.7127], ["O", 0.2207, 0.6746, 0.7052], ["O", 0.0122, 0.0123, 0.6906], ["O", 0.859, 0.0252, 0.4108], ["O", 0.4064, 0.153, 0.221], ["O", 0.6981, 0.5572, 0.8355], ["O", 0.8598, 0.5321, 0.373], ["O", 0.9636, 0.5588, 0.6709], ["O", 0.3591, 0.2004, 0.8922], ["Si", 0.2913, 0.9744, 0.6265], ["Zr", 0.4426, 0.4654, 0.3215], ["O", 0.7006, 0.7872, 0.8038], ["O", 0.4536, 0.2358, 0.5116], ["Zr", 0.146, 0.8706, 0.8264], ["O", 0.3084, 0.5298, 0.309], ["O", 0.5896, 0.7449, 0.7113], ["O", 0.1931, 0.1815, 0.5431], ["O", 0.8003, 0.1267, 0.4862], ["Zr", 0.6386, 0.6833, 0.5293], ["O", 0.5248, 0.2889, 0.8132], ["O", 0.3669, 0.2695, 0.3008], ["Zr", 0.3627, 0.4541, 0.7372], ["Si", 0.9569, 0.7579, 0.576], ["O", 0.8776, 0.7973, 0.4268], ["O", 0.7529, 0.0531, 0.3249], ["Zr", 0.9871, 0.7191, 0.4016], ["O", 0.6746, 0.0928, 0.57], ["O", 0.3069, 0.335, 0.8201], ["O", 0.8295, 0.7334, 0.5418], ["O", 0.8975, 0.7925, 0.277], ["O", 0.2008, 0.887, 0.8951], ["Si", 0.8053, 0.121, 0.7045], ["Si", 0.8234, 0.3114, 0.2429], ["O", 0.9409, 0.7981, 0.8301], ["Si", 0.373, 0.8871, 0.2879], ["O", 0.1383, 0.2423, 0.6324], ["Zr", 0.5274, 0.6894, 0.6419], ["Si", 0.8515, 0.9138, 0.4538], ["Si", 0.0345, 0.9224, 0.3045], ["O", 0.1886, 0.8028, 0.6295], ["O", 0.5467, 0.906, 0.6462], ["O", 0.7225, 0.8772, 0.2516], ["Si", 0.3112, 0.4798, 0.4297], ["O", 0.509, 0.0335, 0.4939], ["O", 0.2446, 0.2474, 0.7196], ["Si", 0.5065, 0.9746, 0.6949], ["O", 0.8276, 0.3512, 0.301], ["O", 0.7127, 0.3434, 0.2142], ["O", 0.8161, 0.0842, 0.6469], ["O", 0.2533, 0.803, 0.2458], ["Si", 0.307, 0.7229, 0.7573], ["O", 0.7408, 0.7559, 0.8972], ["Si", 0.6941, 0.0041, 0.2685], ["Si", 0.8331, 0.9836, 0.3529], ["O", 0.2288, 0.6551, 0.5279], ["Si", 0.2457, 0.2989, 0.586], ["Si", 0.7383, 0.7638, 0.2867], ["O", 0.4496, 0.8733, 0.7423], ["O", 0.9242, 0.7711, 0.6344], ["O", 0.4541, 0.6673, 0.5664], ["O", 0.087, 0.8566, 0.3473], ["O", 0.4036, 0.3395, 0.604], ["O", 0.7879, 0.9974, 0.7411], ["O", 0.3849, 0.5603, 0.4819], ["O", 0.2215, 0.7565, 0.7979], ["Si", 0.1091, 0.7057, 0.6783], ["Si", 0.0678, 0.6063, 0.5112], ["O", 0.9904, 0.0119, 0.4871], ["Si", 0.5711, 0.4178, 0.6188], ["O", 0.9804, 0.4031, 0.2198], ["O", 0.6966, 0.8542, 0.5905], ["O", 0.7082, 0.2966, 0.4989], ["Si", 0.3909, 0.0682, 0.5158], ["Si", 0.9183, 0.4361, 0.3485], ["O", 0.7631, 0.4362, 0.7639], ["O", 0.9067, 0.2845, 0.7145], ["O", 0.6206, 0.5855, 0.6142], ["Si", 0.2467, 0.609, 0.343], ["O", 0.5506, 0.4871, 0.7529], ["O", 0.1705, 0.3327, 0.4424], ["Si", 0.3265, 0.1217, 0.2748], ["O", 0.3995, 0.0159, 0.6726], ["O", 0.6538, 0.3847, 0.5765], ["O", 0.2286, 0.4239, 0.561], ["O", 0.3331, 0.7772, 0.3331], ["O", 0.9211, 0.3299, 0.3892], ["Si", 0.1227, 0.0286, 0.5188], ["O", 0.9938, 0.6371, 0.5583], ["O", 0.5266, 0.9366, 0.2655], ["O", 0.2594, 0.0711, 0.8078], ["O", 0.615, 0.6021, 0.284], ["Si", 0.7748, 0.7271, 0.8416], ["Si", 0.6737, 0.1353, 0.5116], ["O", 0.6188, 0.5045, 0.4984], ["Si", 0.6916, 0.9901, 0.6083], ["Si", 0.9616, 0.8463, 0.6885], ["O", 0.2397, 0.0075, 0.4877], ["O", 0.226, 0.0704, 0.6414], ["H", 0.2697, 0.8434, 0.2132], ["H", 0.6129, 0.2762, 0.2169], ["H", 0.0393, 0.4978, 0.2316], ["H", 0.3683, 0.182, 0.1944], ["H", 0.444, 0.2508, 0.9113], ["H", 0.8161, 0.8258, 0.917], ["H", 0.2632, 0.9771, 0.91], ["H", 0.3024, 0.382, 0.8505]]}, "definitions": "The barrier for holes is the channel's valence edge less the insulator's, and that for electrons is the insulator's conduction edge less the channel's. By our own rule, the glass's valence edge passes over one filled level for every 20 anions, which in oxides usually puts it 0.2 to 0.7 eV under the highest, and with nitrogen can put it further. Its conduction edge passes over up to as many empty levels that are spread over fewer than ten atoms.", "run_times": ["r²SCAN and HSE06 on the channel in our DFT code, 2 runs (3 to 12 atoms): 22 to 28 s each on 16 vCPUs (AMD EPYC, Intel Xeon).", "melt, quench and vibrations of the glass with PET-MAD, 6 runs (105 atoms): 2,096 to 2,919 s each on 4 vCPUs (AMD EPYC).", "r²SCAN relaxation of the glass in our DFT code, 6 runs (105 atoms): 147 to 298 s each on 16 vCPUs (AMD EPYC, Intel Xeon).", "levels of the glass in our DFT code, once with HSE06 and twice with dielectric-dependent PBE0, 6 runs (105 atoms): 172 to 448 s each on 16 vCPUs (AMD EPYC, Intel Xeon).", "melt and quench of the film with PET-MAD, 16 runs (132 atoms): 1,744 to 2,681 s each on 4 vCPUs (AMD EPYC).", "relaxation of the sheet on the film with PET-MAD and D3, 16 runs (168 atoms): 298 to 774 s each on 4 vCPUs (AMD EPYC, Intel Xeon).", "r²SCAN+rVV10 relaxation of the stack in our DFT code, 16 runs (168 atoms): 59 to 331 s each on 16 vCPUs (AMD EPYC, Intel Xeon)."]}